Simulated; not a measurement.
{"formula": "FePd3Cu2", "space_group": "Cmmm", "property": "plasma frequency and Fermi velocity", "method": {"name": "r²SCAN", "program": "The DFT code and BoltzTraP2 26.3.1", "known_error": "In our tests on 28 metals, its plasma frequencies missed the measured ones by 13% in the median and were mostly too high, most of all in the magnets Fe and FeSn, at 1.7 and 2.6 times the measured."}, "notes": ["BoltzTraP2 interpolated the bands from 516 irreducible k-points. The sums over the Fermi surface are at 300 K, without spin–orbit coupling. The plasma frequency is Drude's, unscreened. All electrons are taken to have one mean free path λ, which isn't calculated. Correlations that make electrons heavier are left out.", "These are the figures of the magnetic order that is given, and can change much with that order.", "The remaining notes are on the crystal's structure and ground state.", "r²SCAN puts the magnetic metals Cr, Fe and Co too low in energy beside many of their compounds, so one that has been made can seem unstable, most of all where that element is among its competing phases.", "r²SCAN can give a metal moments that are too large, or that the real one lacks, and can choose the wrong order."], "values": {"plasma_frequency_eV": 4.68, "rms_fermi_velocity_1e5_m_per_s": 4.88, "resistivity_times_mean_free_path_1e-16_ohm_m2": 16.6, "lowest_plasma_frequency_eV": 4.43, "highest_plasma_frequency_eV": 4.86, "resistivity_times_mean_free_path_along_best_axis_1e-16_ohm_m2": 14.7, "resistivity_times_mean_free_path_along_worst_axis_1e-16_ohm_m2": 19.0, "spin_polarisation_of_current_percent": 76}, "structure": {"cell": {"a": 4.27, "b": 12.807, "c": 5.897}, "sites": [["Fe", "4i", 0, 0.1626, 0], ["Pd", "4k", 0, 0, 0.2529], ["Pd", "8n", 0, 0.3317, 0.2474], ["Cu", "2b", 0.5, 0, 0], ["Cu", "2c", 0.5, 0, 0.5], ["Cu", "4j", 0, 0.1671, 0.5]], "relaxed_in": "r²SCAN", "starting_structure": "a guess, made by putting other elements into another crystal's structure, and relaxing or resizing it with learned potentials"}, "ground_state": {"method": "r²SCAN", "program": "dft", "energy_above_hull_meV_per_atom": 6, "magnetic_order": "ferromagnetic"}, "notes_on_the_results": {"notes": ["The plasma frequency is 4.86 eV along c, 4.74 along b and 4.43 along a, with a root mean square of 4.68.", "The resistivity times λ is 14.7 × 10⁻¹⁶ Ω m² along c, 16.7 along b and 19.0 along a, with a harmonic mean of 16.6.", "The mean plasma frequency is 4.39 eV for the majority spin and 1.63 eV for the minority spin, which add in squares. In these sums the two spins have 0.09 and 0.39 states per eV and atom, with root-mean-square velocities of 10.7 and 1.88 × 10⁵ m/s. With one relaxation time, the current's spin polarisation is 76%, in favour of the majority spin."]}, "run_times": {"this_property": ["r²SCAN single point with band energies, 6 runs (12 atoms, 576 k-points, spin-polarised): from 19 s (bands at 88 k-points) to 79 s (bands at 320 k-points) on 16 vCPUs (AMD EPYC), summing to 4.8 min.", "BoltzTraP2, band interpolation and Boltzmann transport, 3 runs (12 atoms): from 22 s (12 bands, 216 irreducible k-points) to 25 s (12 bands, 88 irreducible k-points) on 4 vCPUs (AMD EPYC), summing to 71 s.", "Together these used 81 vCPU-minutes."]}}